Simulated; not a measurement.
{"formula": "TlCuCoCl4", "space_group": "I-4", "property": "magnetic ground state among collinear orders", "method": {"name": "r²SCAN+U+rVV10 (U = 2.3 eV on Co)", "program": "dft", "known_error": "On oxides and halides with a U in our tests, it told rightly whether a magnet has a net moment or is an antiferromagnet in 158 of 184, missed measured ordered moments by 0.3 μB on average, and gave an order to 10 of 11 that really have none. Its competing phases and elements may have used any of our builds. Put on one zero, their energies agreed within 0.13 meV per atom in nine of ten, but about one magnetic run in fifty ended in another state."}, "notes": ["The moments are spins alone, and a site's is that within a sphere whose radius is about 0.4 of its atom's shortest bond.", "The values with spin–orbit coupling rest on a further run, with no atom moved and the spins started along c. All the others leave it out.", "r²SCAN binds monovalent Cu in halides too weakly against divalent Cu and the metal, by 0.3 to 0.5 eV for each Cu atom in our tests against measurement. So it makes the real CuCl, CuBr and CuI unstable, and halides with less Cu too stable.", "In our tests on five chlorides and bromides, the gap in r²SCAN with a U was up to 1.5 eV too narrow."], "caution": "Some of these results are doubtful; see the notes after them.", "structure": {"cell": {"a": 6.891, "c": 7.815}, "sites": [["Tl", "2a", 0, 0, 0], ["Cu", "2b", 0, 0, 0.5], ["Co", "2c", 0, 0.5, 0.25], ["Cl", "8g", 0.1667, 0.2362, 0.3535]], "relaxed_in": "r²SCAN+U+rVV10 (U = 2.3 eV on Co)", "starting_structure": "a calculated one from the Alexandria database"}, "values": {"magnetic_order": "ferromagnetic", "kind_of_order_is_decided_in_this_method": true, "net_moment_μB_per_formula_unit": 3.0, "magnetisation_T": 0.19, "site_moments_μB": {"Cu": 0.05, "Co": 2.57, "Cl": 0.05}, "with_spin_orbit": {"sizes_of_spin_moments_μB": {"Co": 2.57}, "net_spin_moment_μB_per_formula_unit": 3.0}, "without_it_on_the_same_k_points": {"sizes_of_spin_moments_μB": {"Co": 2.57}, "net_spin_moment_μB_per_formula_unit": 3.0}, "list_of_orders": [{"order": "parallel spins", "energy_meV_per_magnetic_atom": 0}, {"order": "spins opposed in half of the Co–Co pairs at 6.25 Å and all at 6.89 Å", "energy_meV_per_magnetic_atom": 0.7}, {"order": "spins opposed in half of the Co–Co pairs at 6.25 Å and half at 6.89 Å", "energy_meV_per_magnetic_atom": 0.8}, {"order": "spins opposed in 3/4 of the Co–Co pairs at 6.25 Å and half at 6.89 Å", "energy_meV_per_magnetic_atom": 1.2}, {"order": "spins opposed in all of the Co–Co pairs at 6.25 Å and none at 6.89 Å", "energy_meV_per_magnetic_atom": 1.7}]}, "ground_state": {"method": "r²SCAN+U+rVV10", "program": "dft", "energy_above_hull_meV_per_atom": 77}, "notes_on_the_results": {"notes": ["By their coarse meshes of k-points, the list's energies can be several meV off.", "This is the lowest state found from nine collinear starts. The list's distances and energies, per Co, are from rougher runs with fewer k-points, on the structure relaxed from parallel spins. With the full k-points, and relaxed only where that promised a gain, the best other state lies 0.7 meV per Co higher. The list leaves out the state without moments, which lies at +2845.", "The electrons with a U may settle in several states, and this is the lowest that a search found in this cell."]}}